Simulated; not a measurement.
{"formula": "InNbO4", "space_group": "P2/c", "property": "relaxed structure and ground state", "method": {"name": "B3LYP", "program": "dft", "in_general": "The crystal is relaxed with density functional theory in a plane-wave PAW code, using B3LYP, a hybrid functional that was fitted to molecules, with a fifth of exact exchange, with spin. DFT starts from a learned potential's guess (PET-MAD or PET-OMat) where that lies near the starting structure, and from the starting structure too where the guess goes far. A few collinear magnetic orders are tried wherever a moment survives, and the relaxation keeps the starting symmetry unless such an order lowers it. All this is at 0 K, for perfectly ordered crystals, without zero-point energy, spin–orbit coupling, a Hubbard U or long-range dispersion forces. Here r²SCAN relaxes each crystal first and searches its magnetic orders. B3LYP then relaxes it again on a coarser k-mesh, and its energy is corrected to the usual mesh by the change that r²SCAN shows between the two. In HSE06, where we tested it, that leaves an error of about 2 meV per atom in an insulator, and up to 20 in a metal. Where both functionals give a crystal no moments and a gap of over 0.15 eV, and r²SCAN shows that the coarser mesh displaces its structure, that is corrected in the same way."}, "values": {"volume_Å3_per_atom": 12.36, "density_g_per_cm3": 6.08, "formation_energy_eV_per_atom": -2.46, "band_gap_eV": 5.01, "least_direct_gap_eV": 5.17, "magnetic_order": "none"}, "structure": {"cell": {"a": 4.874, "b": 5.859, "c": 5.195, "beta": 91.06}, "sites": [["In", "2e", 0, 0.1796, 0.25], ["Nb", "2f", 0.5, 0.6759, 0.25], ["O", "4g", 0.2406, 0.1231, 0.6001], ["O", "4g", 0.2874, 0.3948, 0.0625]], "relaxed_in": "B3LYP", "starting_structure": "a measured one from the Crystallography Open Database", "before_relaxation": {"space_group": "P2/c", "cell": {"a": 4.835, "b": 5.771, "c": 5.144, "beta": 91.13}, "sites": [["In", "2e", 0, 0.1825, 0.25], ["Nb", "2f", 0.5, 0.6779, 0.25], ["O", "4g", 0.24, 0.118, 0.599], ["O", "4g", 0.283, 0.398, 0.062]]}}, "measured": ["Measured at an unlisted temperature: a = 4.835 Å, b = 5.771 Å, c = 5.144 Å and β = 91.13° (Brixner and Chen, Materials Research Bulletin 15, 607, 1980; COD 1524100). The relaxed volume is 3.4% larger. In the measured cell, the relaxed fractional coordinates put every atom within 0.03 Å of its measured place."], "notes_on_the_results": {"notes": ["Relaxed InNbO₄: space group P2/c, 12 atoms in the primitive cell, 12.36 Å³ per atom, 6.08 g/cm³", "Neighbours: In has 6 O (2 at 2.13, 2 at 2.17 and 2 at 2.27 Å) [InO₆ octahedron, angles 77 to 108°]. Nb has 6 O (2 at 1.89, 2 at 1.99 and 2 at 2.17 Å) [NbO₆ octahedron, uneven bonds, angles 74 to 103°]. O1 has 1 Nb at 1.89 Å and 2 In at 2.17 and 2.27 Å. O2 has 2 Nb at 1.99 and 2.17 Å and 1 In at 2.13 Å. The shortest Nb–Nb distance is 3.32 Å, In–In 3.34 Å and In–Nb 3.63 Å.", "Formation energy: −2.460 eV per atom, from tetragonal In (space group I4/mmm), bcc Nb (space group Im-3m) and O₂ molecules.", "Magnetism: no moments.", "r²SCAN had relaxed the crystal to 12.09 Å³ per atom.", "Band gap (B3LYP): 5.01 eV, indirect, from a point near k = (0.32, 0, −0.27) to a point near k = (0.16, 0, 0.49). The least direct gap is 5.17 eV, at the zone-boundary point k = (0, 0.5, 0). On this structure r²SCAN's gap is 3.68 eV, and its least direct gap is 3.83 eV. Here k is in the reciprocal axes of the conventional cell."]}, "run_times": {"this_calculation": ["r²SCAN single point, 4 runs (12 atoms): from 4 s (24 k-points) to 11 s (72 k-points, spin-polarised) on 4 vCPUs (AMD EPYC), summing to 32 s.", "r²SCAN relaxation (12 atoms, 72 k-points, 7 steps): 9 s on 4 vCPUs (Intel Xeon 6975P-C).", "B3LYP relaxation (12 atoms, 24 k-points, 7 steps): 18 s on 16 vCPUs (AMD EPYC).", "r²SCAN single point with band energies (12 atoms, 72 k-points, bands at 149 k-points): 5 s on 16 vCPUs (Intel Xeon).", "r²SCAN single point with band energies, 2 runs (12 atoms, 72 k-points): 7 s (bands at 29 k-points) and 8 s (bands at 61 k-points) on 4 vCPUs (AMD EPYC).", "B3LYP single point with band energies (12 atoms, 36 k-points, bands at 7 k-points): 11 s on 16 vCPUs (AMD EPYC).", "Together these used 13 vCPU-minutes."]}}